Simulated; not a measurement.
{"formula": "C13H15N3O2", "space_group": "P2_1/m", "property": "spin–orbit splittings at the band edges", "method": {"name": "r²SCAN with spin–orbit coupling", "program": "dft", "known_error": "In our tests on 11 semiconductors with no atom heavier than tellurium, r²SCAN's split-off energies were typically 5% under the measured ones (in Carrier and Wei, arXiv:cond-mat/0403409), while its gaps are usually too narrow, and its spin splittings have had only one test against measurement (Sakano et al., arXiv:1205.3005)."}, "notes": ["The bands, and so the gap, were made self-consistent with spin–orbit coupling, with no atom moved.", "The crystal has an inversion, which with time reversal keeps every level twofold, so no band's spins are split.", "Coordinates of k are in the reciprocal axes of the conventional cell."], "caution": "The crystal's structure or ground state is in some doubt; see the notes after the results.", "structure": {"cell": {"a": 8.341, "b": 6.548, "c": 10.625, "beta": 101.81}, "sites": [["C", "2e", 0.0289, 0.25, 0.3454], ["C", "2e", 0.0464, 0.25, 0.5757], ["C", "2e", 0.12, 0.25, 0.4695], ["C", "2e", 0.177, 0.25, 0.6934], ["C", "2e", 0.3, 0.25, 0.5151], ["C", "2e", 0.7846, 0.25, 0.4364], ["C", "2e", 0.8587, 0.25, 0.3299], ["C", "2e", 0.878, 0.25, 0.5612], ["C", "2e", 0.8971, 0.25, 0.0227], ["C", "4f", 0.3098, 0.5674, 0.1216], ["C", "4f", 0.4866, 0.5641, 0.1932], ["H", "2e", 0.0887, 0.25, 0.2641], ["H", "2e", 0.6526, 0.25, 0.4243], ["H", "2e", 0.7825, 0.25, 0.234], ["H", "2e", 0.8189, 0.25, 0.643], ["H", "2e", 0.9799, 0.25, 0.9542], ["H", "4f", 0.0778, 0.6138, 0.9171], ["H", "4f", 0.2286, 0.5578, 0.1917], ["H", "4f", 0.2859, 0.0665, 0.0589], ["H", "4f", 0.4314, 0.0519, 0.8752], ["H", "4f", 0.4946, 0.5665, 0.7417], ["O", "2e", 0.1649, 0.25, 0.8053], ["O", "2e", 0.4054, 0.25, 0.4521], ["N", "2e", 0.3256, 0.25, 0.6502], ["N", "2e", 0.4818, 0.25, 0.7283], ["N", "2e", 0.7257, 0.25, 0.9577]], "relaxed_in": "r²SCAN+rVV10", "starting_structure": "a measured one from the Crystallography Open Database"}, "values": {"r²SCAN_gap_without_the_coupling_eV": 1.67, "r²SCAN_gap_with_the_coupling_eV": 1.67, "valence_top_at": "zone-boundary point k = (0.5, 0, −0.5)", "conduction_bottom_at": "zone-boundary point k = (0.5, 0, −0.5)", "valence_spin_splitting_meV": 0, "valence_spin_splitting_coefficient_α_eV_Å": 0, "conduction_spin_splitting_meV": 0, "conduction_spin_splitting_coefficient_α_eV_Å": 0}, "ground_state": {"method": "r²SCAN+rVV10", "program": "dft", "energy_above_hull_meV_per_atom": 215, "magnetic_order": "none"}, "notes_on_the_results": {"notes": ["Without the coupling, neither edge is a threefold level that lies clear of the other bands, so no split-off energy is given.", "The remaining notes are on the crystal's structure and ground state.", "Its volume ends 7% smaller than in the measured structure from which it began. The calculation leaves out thermal and zero-point expansion.", "In our tests on crystals of molecules, so narrow a gap in r²SCAN+rVV10 was typically 25 to 40% narrower than HSE06's, which may itself be too narrow."]}, "run_times": {"this_property": ["r²SCAN single point, 2 runs (66 atoms): 9 s (18 k-points) and 17 s (72 k-points) on 16 vCPUs (Intel Xeon).", "r²SCAN single point with band energies, 2 runs (66 atoms, 18 k-points): 19 s (bands at 17 k-points) and 23 s (bands at 55 k-points) on 16 vCPUs (Intel Xeon).", "r²SCAN+SOC single point with band energies (66 atoms, 18 k-points, with a search for the band edges over many further k-points): 28 s on 16 vCPUs (Intel Xeon).", "Together these used 26 vCPU-minutes."]}}